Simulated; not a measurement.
{"formula": "C6H4O4N2·2H2O", "space_group": "P-1", "property": "effective masses", "method": {"name": "r²SCAN+rVV10 without spin–orbit coupling or phonons, as the bare bands' conductivity masses, averaged over each edge's carriers at 300 K", "program": "The DFT code and BoltzTraP2 26.3.1"}, "notes": ["A carrier's mass is the harmonic mean over directions.", "The distance to the next band is the least at one k-point, among the states within 0.1 eV of the edge.", "Coordinates of k are in the reciprocal axes of the conventional cell.", "The remaining notes are on the crystal's structure and ground state.", "A measured crystal that otherwise matches it is reported with a distortion to a lower symmetry, which the calculated one lacks.", "In a crystal of molecules, the gap in r²SCAN+rVV10 was typically 35 to 45% narrower than by G₀W₀ in our tests."], "caution": "Some of these results are doubtful; see the notes after them.", "structure": {"cell": {"a": 6.524, "b": 5.063, "c": 6.767, "alpha": 100.7, "beta": 118.34, "gamma": 98.13}, "sites": [["C", "2i", 0.1072, 0.9846, 0.2191], ["C", "2i", 0.1966, 0.2057, 0.1611], ["C", "2i", 0.2308, 0.9726, 0.4669], ["H", "2i", 0.2229, 0.5166, 0.8902], ["H", "2i", 0.2323, 0.7352, 0.6634], ["H", "2i", 0.3563, 0.3716, 0.2919], ["H", "2i", 0.4461, 0.7737, 0.0572], ["O", "2i", 0.1476, 0.7381, 0.4903], ["O", "2i", 0.311, 0.696, 0.8962], ["O", "2i", 0.3934, 0.1699, 0.6267], ["N", "2i", 0.0887, 0.2196, 0.9419]], "relaxed_in": "r²SCAN+rVV10", "starting_structure": "a measured one from the Crystallography Open Database"}, "values": {"electron_mass_mₑ": 1.9, "electron_masses_by_direction_mₑ": {"at 3° from [101]": 0.72, "at 5° from [10−1]": 6.1, "at 3° from the normal to the ac plane": 15}, "electron_density_of_states_mass_mₑ": 3.7, "effective_density_of_conduction_states_at_300_K_per_cm3": 1.8e+20, "conduction_bottom_at": "zone-boundary point k = (0, 0.5, 0)", "distance_to_the_next_conduction_band_eV": 1.18, "hole_mass_mₑ": 7.0, "hole_masses_by_direction_mₑ": {"at 4° from [111]": 3.5, "at 13° from [01−1]": 8.2, "along [1−10]": 49}, "hole_density_of_states_mass_mₑ": 8.4, "effective_density_of_valence_states_at_300_K_per_cm3": 6.1e+20, "valence_top_at": "zone-boundary point k = (0.5, −0.5, 0)", "distance_to_the_next_valence_band_eV": 0.52}, "ground_state": {"method": "r²SCAN+rVV10", "program": "dft", "energy_above_hull_meV_per_atom": 164, "magnetic_order": "none"}, "notes_on_the_results": {"notes": ["The remaining notes are on the crystal's structure and ground state.", "Its volume ends 10% smaller than in the measured structure from which it began. The calculation leaves out thermal and zero-point expansion.", "The crystal's relaxation began in space group P-1 with 44 atoms in the primitive cell, and ended within 0.03 Å of a smaller cell in that group."], "on_the_method": {"known_error": "We have no test on crystals of molecules or on bands as narrow as its holes', whose masses depend strongly on the functional, and whose real carriers often hop as small polarons."}}, "run_times": {"this_property": ["r²SCAN+rVV10 single point with band energies, 5 runs (22 atoms, 60 k-points): from 5 s (bands at 305 k-points) to 12 s (bands at 320 k-points) on 16 vCPUs, summing to 51 s.", "BoltzTraP2, band interpolation and Boltzmann transport (22 atoms, 2 bands, 677 irreducible k-points): 8 s on 4 vCPUs (Intel Xeon).", "Together these used 14 vCPU-minutes."]}}